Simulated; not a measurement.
{"formula": "RbH", "space_group": "Fm-3m", "property": "relaxed structure and ground state", "method": {"name": "PBE", "program": "dft", "in_general": "The crystal is relaxed with density functional theory in a plane-wave PAW code, using PBE, a GGA functional, with spin. DFT starts from a learned potential's guess (PET-MAD or PET-OMat) where that lies near the starting structure, and from the starting structure too where the guess goes far. A few collinear magnetic orders are tried wherever a moment survives, and the relaxation keeps the starting symmetry unless such an order lowers it. All this is at 0 K, for perfectly ordered crystals, without zero-point energy, spin–orbit coupling, a Hubbard U or long-range dispersion forces."}, "structure": {"cell": {"a": 6.051}, "sites": [["Rb", "4a", 0, 0, 0], ["H", "4b", 0.5, 0.5, 0.5]], "relaxed_in": "PBE", "starting_structure": "a measured one, of the deuterated compound, from the Crystallography Open Database", "before_relaxation": {"space_group": "Fm-3m", "cell": {"a": 6.026}, "sites": [["Rb", "4a", 0, 0, 0], ["H", "4b", 0.5, 0.5, 0.5]]}}, "values": {"volume_Å3_per_atom": 27.69, "density_g_per_cm3": 2.59, "formation_energy_eV_per_atom": -0.16, "band_gap_eV": 2.92, "least_direct_gap_eV": 2.92, "magnetic_order": "none"}, "measured": ["Measured at 298 K: a = 6.026 Å (Fahlquist et al., Journal of the American Chemical Society, 2011; COD 4106785). That crystal had deuterium in place of hydrogen. The relaxed volume is 1.2% larger."], "notes_on_the_results": {"notes": ["Relaxed RbH: space group Fm-3m, 2 atoms in the primitive cell, 27.69 Å³ per atom, 2.59 g/cm³", "Neighbours: Rb has 6 H at 3.03 Å [RbH₆ octahedron]. H has 6 Rb at 3.03 Å.", "Formation energy: −0.160 eV per atom, from bcc Rb (space group Im-3m) and H₂ molecules.", "Magnetism: no moments survive from a start with parallel spins.", "Band gap (PBE): 2.92 eV, direct, at L."]}, "run_times": {"this_calculation": ["PBE single point (2 atoms, 6×6×6 k-mesh, spin-polarised): 4 s on 4 vCPUs (Intel Xeon).", "PBE relaxation, 2 runs (2 atoms): 3 s (9×9×9 k-mesh, 2 steps) and 4 s (6×6×6 k-mesh, 5 steps) on 4 vCPUs (Intel Xeon).", "PBE single point with band energies, 2 runs (2 atoms, 6×6×6 k-mesh): 3 s (bands at 47 k-points) and 3 s (bands at 3 k-points) on 4 vCPUs (Intel Xeon).", "Together these used 68 vCPU-seconds."]}}